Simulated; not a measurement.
{"formula": "Zr4SnC2", "space_group": "Cmcm", "property": "orbital make-up of the electronic states", "method": {"name": "r²SCAN, with Löwdin's projections of the states", "program": "our DFT code", "known_error": "In our tests on 61 crystals, our DFT code and VASP agreed within 0.05 eV on a centre and 1 point on a share nine times in ten, but another choice of orbitals often changes a share by 10 to 60% of itself, and typically moves a centre by 0.1 eV, or by 0.3 for an early metal's d and 0.7 for a metal's p."}, "notes": ["Our DFT code projects the states on free atoms' orbitals, made orthogonal by Löwdin's method, and our own script averages over energy, so counts and shares are approximate.", "A shell's centre is the mean energy of the middle 80% of its filled states, over all its element's atoms, and its marks are the means around their 10% and 90% points. Its count includes its share of the bonds, so a formally empty shell has one too.", "Energies are from the Fermi level, and states are counted down to −17 eV. A shell may have gaps between its marks, so its centre is a mean and needn't be a level. Weight in a distant band can pull a mark far out, and the centre too.", "Densities of states are of both spins, and are converged to about 5%, except beside narrow peaks and in dips. Those at the Fermi level are averaged over about 0.1 eV, so beside a steep edge they take in its tail.", "The rest of the states lies in shells that aren't named, such as most elements' outer s, or in no orbital, as between the atoms. Most metals' empty p shells aren't projected on, so their neighbours' counts and shares take in part of that weight.", "These states are calculated without spin–orbit coupling, which would split Sn 5p."], "structure": {"cell": {"a": 3.467, "b": 11.548, "c": 12.146}, "sites": [["Zr", "4a", 0, 0, 0], ["Zr", "4c", 0, 0.4108, 0.25], ["Zr", "8f", 0, 0.2592, 0.6017], ["Sn", "4c", 0, 0.1084, 0.25], ["C", "8f", 0, 0.3647, 0.0602]], "relaxed_in": "r²SCAN", "starting_structure": "a calculated one from the Alexandria database"}, "values": {"filled_shells": {"Zr 4d": {"electrons_per_atom": 2.9, "centre_eV": -2.33, "lower_mark_eV": null, "upper_mark_eV": -0.4}, "Sn 5s": {"electrons_per_atom": 1.3, "centre_eV": -8.1, "lower_mark_eV": -8.8, "upper_mark_eV": -5.4}, "Sn 5p": {"electrons_per_atom": 3.0, "centre_eV": -2.74, "lower_mark_eV": -4.7, "upper_mark_eV": -1.5}, "C 2p": {"electrons_per_atom": 3.3, "centre_eV": -2.92, "lower_mark_eV": -4.3, "upper_mark_eV": -1.9}}, "states_at_the_fermi_level_per_eV_per_atom": 0.39, "mean_states_per_eV_per_atom_in_ranges_from_the_fermi_level": {"−1.5 to 0 eV": 0.46, "−0.3 to 0 eV": 0.44, "0 to 0.3 eV": 0.35, "0 to 1.5 eV": 0.41}, "shares_at_the_fermi_level_percent": {"Zr 4d": 84, "C 2p": 6, "Sn 5p": 6, "the rest": 4}, "states_at_the_fermi_level_per_eV_per_atom_of_its_element": {"Zr 4d": 0.57, "Sn 5s": 0.009, "Sn 5p": 0.15, "C 2p": 0.081}}, "ground_state": {"method": "r²SCAN", "program": "our DFT code", "energy_above_hull_meV_per_atom": 77, "magnetic_order": "none"}, "notes_on_the_results": {"notes": ["Part of Zr 4d lies far down, among the s bands, which pull its lower mark down to −6.9 eV, so that isn't given as a value.", "Within 1.5 eV of the Fermi level the density of states, per eV and atom and averaged over about 0.1 eV, is highest (0.75) at −0.45 eV. It stays above half of that from −1.28 to +0.08 eV. Within 1.5 eV of the Fermi level it is lowest (0.18) at the lower end of that range."]}, "run_times": {"this_property": ["Our DFT code, r²SCAN single point with density of states (14 atoms, 363 k-points, 2,400-point k-mesh for the density of states): 32 s on 16 vCPUs (AMD EPYC)."]}}